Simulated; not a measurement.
{"material": "amorphous Nd₂Zn₂O₅ on Si", "family": "amorphous insulators on silicon, germanium and other cubic channels", "design": {"channel": "Si", "host": "Nd", "guest": "Zn", "share": 0.5, "nitrogen": 0}, "what": "one periodic stack of amorphous Nd₂Zn₂O₅ and Si(001), with two interfaces", "formula": "Nd26Zn26O81Si88", "method": "A stack is periodic, with two abrupt interfaces on Si(001), and has no native oxide, interlayer, hydrogen or fixed charge. The insulator has just enough extra anions to take the electrons of the faces' cut bonds. The insulator was melted and quenched between the faces by the learned potential PET-MAD, with every mass set to 25 u, under restraints that keep the channel whole, its back bonds free of anions, the anions apart and the film unpolarised. Then r²SCAN relaxed it for up to about eight steps at one k-point, with the channel's inner planes held, and lined up the two sides by the potentials at their atoms. The insulator's edges are medians over 6 cells of the glass alone, which PET-MAD quenched and r²SCAN relaxed. They are from PBE0 with 1/ε∞ of exact exchange, in one snapshot of PET-MAD's zero-point and 300 K vibrations. The channel's edges are HSE06's at r²SCAN's lattice, with the valence edge raised as spin–orbit coupling raises r²SCAN's. The code is our DFT code, but for the channel's lattice and spin–orbit shift and the glass's ε∞, which are VASP's.", "check_against_measurements": {"summary": "This method failed its check, against internal photoemission from one group on 12 channels and photoemission from seven groups on silicon. Between channels, a change in the insulator's conduction edge over the channel's valence edge was 0.68 eV off (root mean square), where 0.5 was allowed and predicting no change gives 0.70. A change of insulator was 0.69 eV off for electrons, against 0.64, and 0.87 for holes, against 0.92. Without silica, both were about twice as far off as predicting no change. Against internal photoemission, the conduction edges of insulators other than silica lay 0.5 eV too low on silicon, on average, and 0.5 eV too high on germanium. Barriers for holes were 0.7 eV too high on average, and Al₂O₃'s and HfO₂'s on silicon 0.9 to 2.3 eV too high. Nine of the alloy channels weren't compared, SiGe among them. The channel's gap, which the barrier for electrons subtracts, is unchecked, as are the density, the permittivity and the bonds.", "properties": {}}, "known_limit": "Where our DFT code holds a lanthanide's 4f shell in the core, it uses pslibrary's PAW files with an added f projector. That projector was set by agreement with VASP, so a repeat in VASP isn't wholly independent.", "caveats": ["The potential feels no long-range field, and it sets where the ions near the interface end up, and so the interface's dipole. Melting eight pairs again in r²SCAN moved their mean barriers by up to 0.7 eV, and the standard errors leave that out.", "A stack has a gap if r²SCAN gives it over 0.3 eV at its one k-point. The others are averaged in, and the mean is unsound if they are the majority.", "The learned potential treated Nd as La. DFT has Nd with its 4f shell in the core, so the edges leave out any 4f levels.", "By our own rule, a cell is partly crystallised if its cations' strongest Bragg peak is over half a perfect crystal's. Glassy ones have 0.15 to 0.4 of it, and some lie between.", "The hybrid's gaps of these glasses can miss those of real films by about 2 eV either way. Silica's is 9.9 eV against a measured 8.9 (Afanas'ev and Stesmans, 2000)."], "this_stack": {"electron_barrier_ev": 0.467, "hole_barrier_ev": 2.737, "r2scan_gap_at_one_k_point_ev": 1.246}, "mean_of_all_stacks": {"electron_barrier_ev": 0.673, "hole_barrier_ev": 2.53, "percent_with_a_gap": 70.0}, "partly_crystallised": false, "strongest_bragg_peak_of_the_cations": 0.138, "mean_atom_of_the_channel_faces": {"bonds_to_insulator_anions": 2.062, "bonds_to_insulator_cations": 0.0, "bonds_along_the_face": 0.0, "share_with_under_four_bonds": 0.0}, "largest_force_left_ev_angstrom": 0.113, "quench_ps": 14.4, "structure_from_learned_potential": {"lattice_angstrom": [[10.88, 0.0, 0.0], [0.0, 10.88, 0.0], [0.0, 0.0, 32.09]], "sites_fractional": [["Si", 0.0198, 0.0386, 0.424], ["Si", 0.2376, 0.2352, 0.4229], ["Si", 0.032, 0.527, 0.4309], ["Si", 0.2315, 0.7504, 0.4279], ["Si", 0.5344, 0.0102, 0.4197], ["Si", 0.7303, 0.243, 0.4206], ["Si", 0.5304, 0.5259, 0.4275], ["Si", 0.742, 0.7311, 0.4288], ["Si", 0.1314, 0.3848, 0.3842], ["Si", 0.3788, 0.1207, 0.3818], ["Si", 0.1212, 0.8826, 0.3831], ["Si", 0.3781, 0.6333, 0.3875], ["Si", 0.6226, 0.3843, 0.3801], ["Si", 0.8791, 0.1379, 0.381], ["Si", 0.6412, 0.8681, 0.3808], ["Si", 0.8822, 0.6226, 0.386], ["Si", 0.0058, 0.2606, 0.3396], ["Si", 0.2505, 0.9996, 0.3394], ["Si", 0.9985, 0.7519, 0.3408], ["Si", 0.2572, 0.5064, 0.3413], ["Si", 0.4989, 0.2523, 0.3391], ["Si", 0.7571, 0.0034, 0.3392], ["Si", 0.5011, 0.7517, 0.3406], ["Si", 0.7561, 0.504, 0.3399], ["Si", 0.125, 0.125, 0.2967], ["Si", 0.375, 0.375, 0.2967], ["Si", 0.125, 0.625, 0.2967], ["Si", 0.375, 0.875, 0.2967], ["Si", 0.625, 0.125, 0.2967], ["Si", 0.875, 0.375, 0.2967], ["Si", 0.625, 0.625, 0.2967], ["Si", 0.875, 0.875, 0.2967], ["Si", 0.0, 0.0, 0.2543], ["Si", 0.25, 0.25, 0.2543], ["Si", 0.0, 0.5, 0.2543], ["Si", 0.25, 0.75, 0.2543], ["Si", 0.5, 0.0, 0.2543], ["Si", 0.75, 0.25, 0.2543], ["Si", 0.5, 0.5, 0.2543], ["Si", 0.75, 0.75, 0.2543], ["Si", 0.125, 0.375, 0.2119], ["Si", 0.375, 0.125, 0.2119], ["Si", 0.125, 0.875, 0.2119], ["Si", 0.375, 0.625, 0.2119], ["Si", 0.625, 0.375, 0.2119], ["Si", 0.875, 0.125, 0.2119], ["Si", 0.625, 0.875, 0.2119], ["Si", 0.875, 0.625, 0.2119], ["Si", 0.0, 0.25, 0.1695], ["Si", 0.25, 0.0, 0.1695], ["Si", 0.0, 0.75, 0.1695], ["Si", 0.25, 0.5, 0.1695], ["Si", 0.5, 0.25, 0.1695], ["Si", 0.75, 0.0, 0.1695], ["Si", 0.5, 0.75, 0.1695], ["Si", 0.75, 0.5, 0.1695], ["Si", 0.125, 0.125, 0.1271], ["Si", 0.375, 0.375, 0.1271], ["Si", 0.125, 0.625, 0.1271], ["Si", 0.375, 0.875, 0.1271], ["Si", 0.625, 0.125, 0.1271], ["Si", 0.875, 0.375, 0.1271], ["Si", 0.625, 0.625, 0.1271], ["Si", 0.875, 0.875, 0.1271], ["Si", 0.0026, 0.9961, 0.083], ["Si", 0.2509, 0.253, 0.0836], ["Si", 0.9999, 0.4993, 0.0839], ["Si", 0.2536, 0.7476, 0.0827], ["Si", 0.4991, 0.9973, 0.0845], ["Si", 0.7576, 0.2464, 0.0839], ["Si", 0.5009, 0.4956, 0.0843], ["Si", 0.7539, 0.7466, 0.0846], ["Si", 0.125, 0.3756, 0.0395], ["Si", 0.3797, 0.1283, 0.0418], ["Si", 0.1268, 0.87, 0.0393], ["Si", 0.3787, 0.6167, 0.0393], ["Si", 0.6359, 0.3774, 0.0429], ["Si", 0.8805, 0.1208, 0.0384], ["Si", 0.6218, 0.8664, 0.0427], ["Si", 0.8881, 0.6342, 0.0412], ["Si", 0.0229, 0.2325, 0.9952], ["Si", 0.2392, 0.0194, 0.9996], ["Si", 0.0306, 0.7422, 0.9836], ["Si", 0.236, 0.5134, 0.9951], ["Si", 0.5395, 0.2247, 0.0035], ["Si", 0.7354, 0.9998, 0.0007], ["Si", 0.5214, 0.7224, 0.9975], ["Si", 0.7443, 0.5209, 0.001], ["Zn", 0.5285, 0.5166, 0.5265], ["Nd", 0.9138, 0.599, 0.7119], ["O", 0.0299, 0.2178, 0.6324], ["O", 0.1146, 0.6991, 0.7117], ["O", 0.5092, 0.9658, 0.8561], ["O", 0.4161, 0.3145, 0.6459], ["O", 0.9113, 0.8006, 0.6457], ["O", 0.3071, 0.6237, 0.7845], ["O", 0.125, 0.6465, 0.4423], ["O", 0.8664, 0.4908, 0.8685], ["O", 0.6936, 0.1039, 0.526], ["O", 0.9878, 0.2913, 0.9511], ["O", 0.8819, 0.8044, 0.8367], ["Zn", 0.0095, 0.3204, 0.5866], ["O", 0.6875, 0.6347, 0.7991], ["O", 0.7887, 0.0572, 0.6461], ["O", 0.6287, 0.1051, 0.9894], ["O", 0.6303, 0.6333, 0.4404], ["Zn", 0.6594, 0.1356, 0.6782], ["Zn", 0.5386, 0.6359, 0.9021], ["Nd", 0.4301, 0.2525, 0.7231], ["O", 0.4951, 0.0704, 0.668], ["Nd", 0.7644, 0.3398, 0.5375], ["O", 0.6694, 0.145, 0.8919], ["Nd", 0.8975, 0.2586, 0.6853], ["O", 0.4979, 0.4587, 0.4715], ["O", 0.7478, 0.2996, 0.4667], ["O", 0.4875, 0.7076, 0.6454], ["O", 0.0734, 0.8459, 0.9482], ["O", 0.9145, 0.4586, 0.5708], ["Nd", 0.5164, 0.4876, 0.6222], ["O", 0.1015, 0.658, 0.5505], ["Nd", 0.467, 0.152, 0.5987], ["Zn", 0.7445, 0.8835, 0.6473], ["Zn", 0.3648, 0.9342, 0.5035], ["Nd", 0.9762, 0.0046, 0.6089], ["Nd", 0.1764, 0.1825, 0.526], ["O", 0.6768, 0.8096, 0.5937], ["O", 0.7977, 0.4328, 0.7435], ["Nd", 0.4936, 0.0468, 0.9217], ["O", 0.1475, 0.3279, 0.8333], ["O", 0.9614, 0.0005, 0.4686], ["O", 0.2831, 0.4313, 0.7214], ["Nd", 0.2041, 0.1221, 0.8408], ["O", 0.0351, 0.0209, 0.6848], ["O", 0.2358, 0.8707, 0.8521], ["O", 0.6879, 0.7239, 0.894], ["Nd", 0.2044, 0.3637, 0.6528], ["O", 0.1491, 0.5999, 0.8768], ["O", 0.262, 0.1204, 0.6055], ["Zn", 0.2476, 0.5902, 0.5746], ["O", 0.6465, 0.636, 0.9847], ["O", 0.2803, 0.5506, 0.6321], ["Zn", 0.6806, 0.4331, 0.6991], ["O", 0.6279, 0.1296, 0.4287], ["Nd", 0.8325, 0.6473, 0.5957], ["O", 0.744, 0.5764, 0.6585], ["Nd", 0.668, 0.8957, 0.5255], ["O", 0.3898, 0.8646, 0.736], ["O", 0.9885, 0.4747, 0.4754], ["Zn", 0.2123, 0.0537, 0.6606], ["O", 0.636, 0.162, 0.7398], ["Zn", 0.7639, 0.7505, 0.9461], ["Zn", 0.0101, 0.8493, 0.6958], ["Nd", 0.8223, 0.9851, 0.8782], ["O", 0.466, 0.7582, 0.9519], ["O", 0.2939, 0.28, 0.4669], ["O", 0.141, 0.6296, 0.9776], ["Zn", 0.0597, 0.0821, 0.7406], ["Zn", 0.0562, 0.4963, 0.5297], ["O", 0.9468, 0.2069, 0.7575], ["Nd", 0.5541, 0.1633, 0.8235], ["O", 0.2442, 0.1445, 0.7103], ["O", 0.1662, 0.3798, 0.5612], ["O", 0.0142, 0.4347, 0.6834], ["O", 0.1309, 0.1348, 0.4389], ["Nd", 0.2959, 0.7247, 0.6766], ["O", 0.3752, 0.1183, 0.7876], ["Nd", 0.0692, 0.7741, 0.8056], ["Zn", 0.3911, 0.347, 0.9218], ["Zn", 0.5138, 0.9318, 0.7016], ["O", 0.2572, 0.8258, 0.4712], ["O", 0.136, 0.9659, 0.5454], ["O", 0.2168, 0.8834, 0.6383], ["Zn", 0.2908, 0.0073, 0.7496], ["O", 0.3759, 0.1121, 0.5262], ["Zn", 0.4236, 0.5229, 0.7522], ["Nd", 0.0357, 0.8157, 0.506], ["O", 0.4339, 0.8971, 0.5597], ["Nd", 0.7411, 0.8394, 0.7774], ["O", 0.6765, 0.5381, 0.5597], ["O", 0.5068, 0.964, 0.467], ["Nd", 0.2571, 0.7558, 0.9141], ["O", 0.7683, 0.9325, 0.956], ["O", 0.736, 0.3092, 0.821], ["O", 0.4006, 0.6752, 0.8666], ["Nd", 0.3075, 0.4846, 0.8428], ["O", 0.5327, 0.5302, 0.7056], ["O", 0.1236, 0.1166, 0.9838], ["Zn", 0.8683, 0.0728, 0.5145], ["O", 0.7924, 0.7871, 0.4721], ["O", 0.2882, 0.9834, 0.9523], ["O", 0.6899, 0.3065, 0.6587], ["Nd", 0.0088, 0.4941, 0.9225], ["Nd", 0.6998, 0.3568, 0.8997], ["O", 0.6674, 0.842, 0.7033], ["O", 0.9194, 0.8091, 0.748], ["Nd", 0.9521, 0.3855, 0.8069], ["Zn", 0.617, 0.681, 0.6855], ["O", 0.0269, 0.5643, 0.7789], ["Zn", 0.7806, 0.1735, 0.7752], ["O", 0.38, 0.2037, 0.8819], ["O", 0.9229, 0.6789, 0.9531], ["O", 0.7494, 0.0315, 0.8115], ["Zn", 0.6626, 0.4564, 0.7899], ["O", 0.7872, 0.4567, 0.9579], ["O", 0.5063, 0.2646, 0.9564], ["O", 0.9534, 0.1955, 0.5454], ["O", 0.2732, 0.4529, 0.9503], ["O", 0.1371, 0.9808, 0.7813], ["Nd", 0.5024, 0.2306, 0.4876], ["Zn", 0.4999, 0.7579, 0.5889], ["Zn", 0.1734, 0.5473, 0.7459], ["Zn", 0.2701, 0.9364, 0.5839], ["O", 0.4897, 0.389, 0.7871], ["O", 0.88, 0.9076, 0.5482], ["O", 0.54, 0.3237, 0.5538], ["O", 0.0228, 0.0608, 0.8813], ["Zn", 0.0899, 0.0149, 0.9319], ["Nd", 0.4083, 0.8202, 0.8162], ["O", 0.4232, 0.6075, 0.5626], ["Zn", 0.7875, 0.6474, 0.8512], ["O", 0.5109, 0.4568, 0.8925]]}, "structure_after_r2scan": {"lattice_angstrom": [[10.88, 0.0, 0.0], [0.0, 10.88, 0.0], [0.0, 0.0, 32.09]], "sites_fractional": [["Si", 0.0137, 0.0376, 0.4244], ["Si", 0.2306, 0.234, 0.4242], ["Si", 0.026, 0.5262, 0.429], ["Si", 0.222, 0.7502, 0.4284], ["Si", 0.5297, 0.009, 0.4216], ["Si", 0.7239, 0.2439, 0.425], ["Si", 0.5243, 0.5239, 0.4293], ["Si", 0.7344, 0.731, 0.4299], ["Si", 0.1295, 0.384, 0.3839], ["Si", 0.3745, 0.1199, 0.3835], ["Si", 0.1168, 0.8833, 0.3831], ["Si", 0.3732, 0.6326, 0.389], ["Si", 0.6199, 0.3833, 0.3821], ["Si", 0.8733, 0.1405, 0.3829], ["Si", 0.6371, 0.8694, 0.3817], ["Si", 0.876, 0.6241, 0.3863], ["Si", 0.0031, 0.2588, 0.3399], ["Si", 0.249, 0.9988, 0.3396], ["Si", 0.9963, 0.7505, 0.3407], ["Si", 0.2563, 0.5055, 0.3411], ["Si", 0.4977, 0.2507, 0.3401], ["Si", 0.7552, 0.0034, 0.3398], ["Si", 0.4989, 0.7503, 0.3412], ["Si", 0.7529, 0.5023, 0.3403], ["Si", 0.125, 0.125, 0.2967], ["Si", 0.375, 0.375, 0.2967], ["Si", 0.125, 0.625, 0.2967], ["Si", 0.375, 0.875, 0.2967], ["Si", 0.625, 0.125, 0.2967], ["Si", 0.875, 0.375, 0.2967], ["Si", 0.625, 0.625, 0.2967], ["Si", 0.875, 0.875, 0.2967], ["Si", 0.0, 0.0, 0.2543], ["Si", 0.25, 0.25, 0.2543], ["Si", 0.0, 0.5, 0.2543], ["Si", 0.25, 0.75, 0.2543], ["Si", 0.5, 0.0, 0.2543], ["Si", 0.75, 0.25, 0.2543], ["Si", 0.5, 0.5, 0.2543], ["Si", 0.75, 0.75, 0.2543], ["Si", 0.125, 0.375, 0.2119], ["Si", 0.375, 0.125, 0.2119], ["Si", 0.125, 0.875, 0.2119], ["Si", 0.375, 0.625, 0.2119], ["Si", 0.625, 0.375, 0.2119], ["Si", 0.875, 0.125, 0.2119], ["Si", 0.625, 0.875, 0.2119], ["Si", 0.875, 0.625, 0.2119], ["Si", 0.0, 0.25, 0.1695], ["Si", 0.25, 0.0, 0.1695], ["Si", 0.0, 0.75, 0.1695], ["Si", 0.25, 0.5, 0.1695], ["Si", 0.5, 0.25, 0.1695], ["Si", 0.75, 0.0, 0.1695], ["Si", 0.5, 0.75, 0.1695], ["Si", 0.75, 0.5, 0.1695], ["Si", 0.125, 0.125, 0.1271], ["Si", 0.375, 0.375, 0.1271], ["Si", 0.125, 0.625, 0.1271], ["Si", 0.375, 0.875, 0.1271], ["Si", 0.625, 0.125, 0.1271], ["Si", 0.875, 0.375, 0.1271], ["Si", 0.625, 0.625, 0.1271], ["Si", 0.875, 0.875, 0.1271], ["Si", 0.0026, 0.9957, 0.0823], ["Si", 0.2524, 0.2509, 0.0839], ["Si", 0.9987, 0.4987, 0.0837], ["Si", 0.2524, 0.7489, 0.083], ["Si", 0.4997, 0.9961, 0.0835], ["Si", 0.7564, 0.2462, 0.0834], ["Si", 0.5007, 0.4946, 0.0842], ["Si", 0.7534, 0.7448, 0.0835], ["Si", 0.1239, 0.3716, 0.0408], ["Si", 0.3773, 0.1258, 0.0405], ["Si", 0.1267, 0.8686, 0.0381], ["Si", 0.3746, 0.6155, 0.0405], ["Si", 0.6316, 0.3734, 0.0416], ["Si", 0.877, 0.119, 0.0375], ["Si", 0.6205, 0.8635, 0.0407], ["Si", 0.8844, 0.6283, 0.0391], ["Si", 0.0225, 0.2303, 0.9956], ["Si", 0.236, 0.0174, 0.9977], ["Si", 0.0248, 0.7355, 0.985], ["Si", 0.2317, 0.5104, 0.9969], ["Si", 0.5356, 0.2206, 0.0014], ["Si", 0.7323, 0.9982, 0.998], ["Si", 0.5149, 0.7172, 0.9963], ["Si", 0.7377, 0.5153, 0.9988], ["Zn", 0.5106, 0.5031, 0.5308], ["Nd", 0.9071, 0.5933, 0.7131], ["O", 0.0307, 0.2157, 0.6333], ["O", 0.1057, 0.6915, 0.7151], ["O", 0.4769, 0.9679, 0.853], ["O", 0.4001, 0.3129, 0.6462], ["O", 0.8924, 0.8019, 0.6422], ["O", 0.3013, 0.613, 0.7853], ["O", 0.1131, 0.6487, 0.4429], ["O", 0.8564, 0.485, 0.8673], ["O", 0.6837, 0.0998, 0.5299], ["O", 0.9888, 0.2961, 0.9524], ["O", 0.8683, 0.8069, 0.8338], ["Zn", 0.9998, 0.3208, 0.5877], ["O", 0.6705, 0.6365, 0.7993], ["O", 0.7712, 0.0527, 0.6427], ["O", 0.6218, 0.0993, 0.9864], ["O", 0.6245, 0.6313, 0.4415], ["Zn", 0.6427, 0.1306, 0.6771], ["Zn", 0.5322, 0.6373, 0.9002], ["Nd", 0.414, 0.2478, 0.7236], ["O", 0.4811, 0.0639, 0.6651], ["Nd", 0.7432, 0.3206, 0.5438], ["O", 0.6565, 0.1409, 0.8883], ["Nd", 0.8874, 0.2456, 0.6841], ["O", 0.492, 0.4551, 0.4734], ["O", 0.7351, 0.296, 0.4724], ["O", 0.4609, 0.7359, 0.6511], ["O", 0.0737, 0.8364, 0.9482], ["O", 0.8958, 0.4518, 0.5697], ["Nd", 0.4879, 0.4912, 0.6262], ["O", 0.0797, 0.6542, 0.5504], ["Nd", 0.4451, 0.1526, 0.5982], ["Zn", 0.7231, 0.8804, 0.6441], ["Zn", 0.353, 0.9343, 0.5033], ["Nd", 0.959, 0.0, 0.6053], ["Nd", 0.1656, 0.1844, 0.5267], ["O", 0.657, 0.7954, 0.5919], ["O", 0.7852, 0.4404, 0.7451], ["Nd", 0.4761, 0.0556, 0.918], ["O", 0.1348, 0.3206, 0.8284], ["O", 0.9512, 0.9956, 0.4682], ["O", 0.2698, 0.4212, 0.7228], ["Nd", 0.1938, 0.1253, 0.839], ["O", 0.0007, 0.0352, 0.687], ["O", 0.2079, 0.8455, 0.8494], ["O", 0.6827, 0.7261, 0.8934], ["Nd", 0.1887, 0.3683, 0.6575], ["O", 0.1526, 0.572, 0.8817], ["O", 0.2431, 0.1251, 0.6011], ["Zn", 0.2234, 0.5695, 0.5737], ["O", 0.6413, 0.6325, 0.9837], ["O", 0.259, 0.5547, 0.6342], ["Zn", 0.676, 0.4309, 0.6979], ["O", 0.62, 0.1304, 0.4325], ["Nd", 0.8094, 0.6354, 0.5974], ["O", 0.7358, 0.5813, 0.6617], ["Nd", 0.6576, 0.894, 0.5261], ["O", 0.3585, 0.8575, 0.7302], ["O", 0.9823, 0.4655, 0.4721], ["Zn", 0.1726, 0.0758, 0.6565], ["O", 0.6188, 0.1675, 0.7387], ["Zn", 0.7622, 0.7499, 0.945], ["Zn", 0.9562, 0.8694, 0.6937], ["Nd", 0.811, 0.9853, 0.8751], ["O", 0.4531, 0.7446, 0.9507], ["O", 0.2842, 0.28, 0.4687], ["O", 0.1343, 0.6204, 0.9775], ["Zn", 0.0542, 0.0953, 0.7416], ["Zn", 0.0293, 0.4958, 0.5276], ["O", 0.9292, 0.2119, 0.7569], ["Nd", 0.541, 0.1562, 0.8207], ["O", 0.2229, 0.1483, 0.7081], ["O", 0.1521, 0.3847, 0.56], ["O", 0.9981, 0.4273, 0.6839], ["O", 0.1234, 0.1342, 0.4411], ["Nd", 0.2509, 0.744, 0.6699], ["O", 0.3593, 0.1228, 0.7839], ["Nd", 0.05, 0.7798, 0.7999], ["Zn", 0.3853, 0.349, 0.9221], ["Zn", 0.4849, 0.9064, 0.6908], ["O", 0.2444, 0.8245, 0.4724], ["O", 0.1177, 0.9695, 0.543], ["O", 0.1643, 0.9027, 0.6338], ["Zn", 0.2783, 0.0066, 0.7461], ["O", 0.3618, 0.1079, 0.5258], ["Zn", 0.4121, 0.5177, 0.7494], ["Nd", 0.0246, 0.8151, 0.5064], ["O", 0.4154, 0.8963, 0.5615], ["Nd", 0.7224, 0.834, 0.7761], ["O", 0.6491, 0.5179, 0.5699], ["O", 0.5028, 0.959, 0.469], ["Nd", 0.2452, 0.7389, 0.9127], ["O", 0.7711, 0.9344, 0.9529], ["O", 0.7212, 0.3066, 0.8204], ["O", 0.3936, 0.671, 0.865], ["Nd", 0.3049, 0.478, 0.8421], ["O", 0.5208, 0.5237, 0.7021], ["O", 0.1183, 0.1121, 0.9819], ["Zn", 0.8591, 0.0691, 0.5139], ["O", 0.7811, 0.7854, 0.4744], ["O", 0.2874, 0.9813, 0.9508], ["O", 0.691, 0.3003, 0.6588], ["Nd", 0.9943, 0.491, 0.9231], ["Nd", 0.6869, 0.3537, 0.8964], ["O", 0.6519, 0.842, 0.7031], ["O", 0.8991, 0.803, 0.7448], ["Nd", 0.939, 0.3863, 0.8059], ["Zn", 0.6008, 0.68, 0.6864], ["O", 0.0136, 0.5644, 0.7801], ["Zn", 0.7646, 0.1738, 0.7744], ["O", 0.3673, 0.2081, 0.8791], ["O", 0.9187, 0.6744, 0.9518], ["O", 0.7254, 0.026, 0.8086], ["Zn", 0.6485, 0.4555, 0.7892], ["O", 0.7757, 0.4521, 0.9548], ["O", 0.504, 0.261, 0.9537], ["O", 0.9407, 0.1851, 0.5499], ["O", 0.2766, 0.4483, 0.9537], ["O", 0.1257, 0.9852, 0.7808], ["Nd", 0.4882, 0.2275, 0.4877], ["Zn", 0.4777, 0.7546, 0.5903], ["Zn", 0.1661, 0.5465, 0.7476], ["Zn", 0.2513, 0.9439, 0.5821], ["O", 0.4785, 0.3828, 0.7849], ["O", 0.8657, 0.9029, 0.548], ["O", 0.5215, 0.312, 0.5529], ["O", 0.0108, 0.0566, 0.8798], ["Zn", 0.0756, 0.0025, 0.9305], ["Nd", 0.3811, 0.8123, 0.8151], ["O", 0.4029, 0.5991, 0.5662], ["Zn", 0.7793, 0.6461, 0.85], ["O", 0.5031, 0.4541, 0.8889]]}, "definitions": "The barrier for holes is the channel's valence edge less the insulator's, and that for electrons is the insulator's conduction edge less the channel's. By our own rule, the glass's valence edge passes over one filled level for every 20 anions, which in oxides usually puts it 0.2 to 0.7 eV under the highest, and with nitrogen can put it further. Its conduction edge passes over up to as many empty levels that are spread over fewer than ten atoms.", "run_times": ["r²SCAN and HSE06 on the channel's crystal in our DFT code (8 atoms): 26 s on 16 vCPUs (Intel Xeon).", "melt, quench and vibrations of the glass with PET-MAD, 6 runs (108 atoms): 2,023 to 2,777 s each on 4 vCPUs (AMD EPYC).", "r²SCAN relaxation of the glass in our DFT code, 6 runs (108 atoms): 214 to 611 s each on 16 vCPUs (AMD EPYC, Intel Xeon).", "levels of the glass in our DFT code, once with HSE06 and twice with dielectric-dependent PBE0, 6 runs (108 atoms): 543 to 643 s each on 16 vCPUs (Intel Xeon).", "melt and quench of the insulator on the channel with PET-MAD, 10 runs (221 atoms): 904 to 1,437 s each on 16 vCPUs (AMD EPYC).", "r²SCAN relaxation of the stack in our DFT code, 10 runs (221 atoms): 202 to 456 s each on 16 vCPUs (AMD EPYC, Intel Xeon)."]}